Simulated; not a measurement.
{"formula": "CuTi2O2(PO4)2", "space_group": "P2_1/c", "property": "refractive index and optical absorption", "method": {"name": "r²SCAN by independent particles, moved to HSE06's gap, without excitons, local fields, phonons or spin–orbit coupling", "program": "dft", "known_error": "We have no test on magnets, and in our tests on 54 other crystals with direct gaps over 1.2 eV, it missed the refractive index measured below the gap by 3% on average."}, "notes": ["The onsets share the error of HSE06's gap. In our tests on nine magnetic oxides of copper, HSE06's gap was always wider than the measured one, by 1.4 eV on average.", "Coordinates of k are in the reciprocal axes of the conventional cell.", "The remaining notes are on the crystal's structure and ground state.", "A crystal with this formula and space group has been made, but this one began from another, predicted structure, and needn't have the same arrangement of atoms.", "r²SCAN can choose the wrong magnetic order, or give one to a crystal that really has none."], "caution": "Some of these results are doubtful; see the notes after them.", "values": {"refractive_index_at_long_wavelengths": 1.87, "electronic_permittivity": 3.5, "refractive_index_at_589_nm": 1.9, "refractive_index_at_589_nm_by_polarisation": {"at 50° from a": 1.81, "along b": 1.88, "at 22° from c": 2.01}, "birefringence_at_long_wavelengths": 0.174, "birefringence_at_589_nm": 0.191, "abbe_number": 37, "onset_of_direct_absorption_at_1_per_μm_eV": 4.12, "onset_above_band_gap_eV": 0.09, "onset_of_direct_absorption_at_10_per_μm_eV": 5.43, "direct_absorption_at_589_nm_per_μm": 0, "efficiency_of_an_ideal_solar_cell_0.5_μm_thick_by_direct_absorption_percent": 0.0}, "structure": {"cell": {"a": 7.257, "b": 7.068, "c": 7.476, "beta": 117.89}, "sites": [["Cu", "2a", 0, 0, 0], ["Ti", "4e", 0.2628, 0.2205, 0.7969], ["P", "4e", 0.251, 0.6328, 0.002], ["O", "4e", 0.0577, 0.7374, 0.3976], ["O", "4e", 0.2246, 0.1534, 0.002], ["O", "4e", 0.2418, 0.5201, 0.1726], ["O", "4e", 0.2502, 0.4994, 0.8405], ["O", "4e", 0.4432, 0.7398, 0.5895]], "relaxed_in": "r²SCAN", "starting_structure": "a calculated one from the Open Quantum Materials Database"}, "ground_state": {"method": "r²SCAN", "program": "dft", "energy_above_hull_meV_per_atom": 0, "magnetic_order": "antiferromagnetic", "kind_of_order_is_decided_in_this_method": false}, "notes_on_the_results": {"notes": ["Every transition is moved up by 2.61 eV, which makes the least direct gap 4.10 eV, as in HSE06. The band gap in HSE06 is 4.02 eV, and without phonons nothing is absorbed between the two.", "The transition across r²SCAN's least direct gap, at the zone-boundary point k = (0.5, 0, −0.5), is forbidden or nearly so: its Kane energy 2|p|²/m is under 0.01 eV. No transition at that point up to 3.0 eV higher has a mean Kane energy of 1 eV.", "Some polarisation reaches 1 per μm at 4.10 eV, but from 4.24 to 4.50 eV none does, and only at 5.05 eV do they all. The first polarisation lies at 6° from c and the last at 40° from c, 46° apart. In between, the strongest absorption falls back to 0.00 per μm, at 4.37 eV.", "Up to 11 eV, the mean ε₂, smoothed by 0.1 eV, has a peak of 4.9 at 7.2 eV.", "The shift exceeds the gap that it corrects, so the strength of the absorption near the edge is uncertain. Where that absorption is strong, the index is uncertain too, even at long wavelengths. In a magnet one shift for all transitions is crude, and those within an ion's own shell, which colour many such crystals, are missing.", "A weaker band lies below the main absorption, and the onset at 1 per μm may be either's.", "The remaining notes are on the crystal's structure and ground state.", "The magnetic order is undecided, since the lowest states are too close to rank with confidence.", "The gap depends on the order: in r²SCAN and on the same k-points, another state, with a net moment of 1.0 μB per formula unit, has a gap that is 0.08 eV narrower.", "Without a U, the gap in r²SCAN of a compound with moments on an open d shell can be several times too narrow."]}, "run_times": {"this_property": ["HSE06 single point with band energies (30 atoms, 3×3×3 k-mesh, bands at 7 k-points, spin-polarised): 77 s on 16 vCPUs (AMD EPYC).", "r²SCAN single point with independent-particle optics (30 atoms, 120 k-points, 60-point k-mesh for the optics, 212 bands, k·p interpolation between the k-points, spin-polarised): 1.7 min on 16 vCPUs (AMD EPYC).", "r²SCAN single point with independent-particle optics (30 atoms, 120 k-points, 1 k-point for the optics, 57 empty bands, spin-polarised): 1.7 min on 16 vCPUs (AMD EPYC).", "Together these used 74 vCPU-minutes."]}}